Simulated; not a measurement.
{"formula": "Cs2Hg3Ti2S8", "space_group": "P-1", "property": "Bader charges", "method": {"name": "r²SCAN+rVV10, with Bader's analysis of the density", "program": "our DFT code", "known_error": "In our tests on over 100 crystals, our DFT code's and VASP's mean charges of an element differed by 0.01 e in the median, and by about 0.3 e at most, in perchlorates, where our DFT code's match a calculation with all the electrons."}, "notes": ["Sites are numbered by element in the order of the structure's list, and are given only where an element's atoms differ by 0.05 e or more.", "A Bader charge is not an oxidation state: in a salt it's usually smaller, and in an alloy it also counts how the atoms share the space.", "Our own script averages the atoms' charges, and gives any maximum of the density on a bond between two like atoms of a non-metal or metalloid to those atoms.", "The values leave out spin–orbit coupling.", "The remaining notes are on the crystal's structure and ground state.", "The gap in r²SCAN+rVV10 is typically 20 to 30% too narrow, by our tests."], "structure": {"cell": {"a": 6.545, "b": 7.853, "c": 8.925, "alpha": 105.82, "beta": 93.69, "gamma": 107.84}, "sites": [["Cs", "2i", 0.392, 0.5481, 0.7583], ["Hg", "1a", 0, 0, 0], ["Hg", "2i", 0.2189, 0.9321, 0.5935], ["Ti", "2i", 0.2318, 0.8447, 0.2373], ["S", "2i", -0.0152, 0.7, 0.0097], ["S", "2i", 0.1855, 0.6423, 0.3804], ["S", "2i", 0.2068, 0.1252, 0.3771], ["S", "2i", 0.4411, 0.1107, 0.8481]], "relaxed_in": "r²SCAN+rVV10", "starting_structure": "a calculated one from the Open Quantum Materials Database"}, "values": {"mean_charges_e": {"Cs": 0.84, "Hg": 0.51, "Ti": 1.78, "S": -0.85}, "charges_of_unlike_sites_e": {"S1": -0.78, "S2": -0.86, "S3": -0.91, "S4": -0.85}, "mean_basin_volumes_Å3": {"Cs": 38.0, "Hg": 24.4, "Ti": 9.9, "S": 30.7}}, "ground_state": {"method": "r²SCAN+rVV10", "program": "our DFT code", "energy_above_hull_meV_per_atom": 35, "magnetic_order": "none"}, "run_times": {"this_property": ["Our DFT code, r²SCAN+rVV10 single point with Bader charges (15 atoms, 112 k-points): 26 s on 16 vCPUs (Intel Xeon)."]}}